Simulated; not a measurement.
{"formula": "ZnSeO3", "space_group": "C2/m", "property": "spin–orbit splittings at the band edges", "method": {"name": "r²SCAN with spin–orbit coupling", "program": "dft", "known_error": "In our tests on 11 semiconductors with no atom heavier than tellurium, r²SCAN's split-off energies were typically 5% under the measured ones (in Carrier and Wei, arXiv:cond-mat/0403409), while its gaps are usually too narrow, and its spin splittings have had only one test against measurement (Sakano et al., arXiv:1205.3005)."}, "notes": ["The bands, and so the gap, were made self-consistent with spin–orbit coupling, with no atom moved.", "The crystal has an inversion, which with time reversal keeps every level twofold, so no band's spins are split.", "Coordinates of k are in the reciprocal axes of the conventional cell.", "The remaining notes are on the crystal's structure and ground state.", "The gap in r²SCAN+rVV10 is typically 20 to 30% too narrow, by our tests."], "caution": "The crystal's structure or ground state is in some doubt; see the notes after the results.", "values": {"r²SCAN_gap_without_the_coupling_eV": 3.43, "r²SCAN_gap_with_the_coupling_eV": 3.43, "valence_top_at": "near k = (0.67, 0, −0.21)", "conduction_bottom_at": "zone-boundary point k = (0, 1, 0)", "valence_spin_splitting_meV": 0, "valence_spin_splitting_coefficient_α_eV_Å": 0, "conduction_spin_splitting_meV": 0, "conduction_spin_splitting_coefficient_α_eV_Å": 0}, "structure": {"cell": {"a": 4.991, "b": 8.565, "c": 6.724, "beta": 109.39}, "sites": [["Zn", "4g", 0, 0.1675, 0], ["Se", "4i", 0.3646, 0, 0.7006], ["O", "4i", 0.1041, 0, 0.8149], ["O", "8j", 0.0725, 0.3422, 0.8106]], "relaxed_in": "r²SCAN+rVV10", "starting_structure": "a calculated one from the Alexandria database"}, "ground_state": {"method": "r²SCAN+rVV10", "program": "dft", "energy_above_hull_meV_per_atom": 52, "magnetic_order": "none"}, "notes_on_the_results": {"notes": ["Without the coupling, neither edge is a threefold level that lies clear of the other bands, so no split-off energy is given.", "The remaining notes are on the crystal's structure and ground state.", "The crystal lies 52 meV per atom above another structure of this formula, a measured one (COD 9017370) in space group Pbca."]}, "run_times": {"this_property": ["r²SCAN single point, 2 runs (10 atoms): 7 s (81 k-points) and 15 s (288 k-points) on 4 vCPUs (AMD EPYC).", "r²SCAN single point with band energies, 3 runs (10 atoms, 81 k-points): from 9 s (bands at 17 k-points) to 18 s (bands at 135 k-points) on 4 vCPUs (AMD EPYC), summing to 37 s.", "r²SCAN+SOC single point with band energies (10 atoms, 81 k-points, with a search for the band edges over many further k-points): 9 s on 16 vCPUs (AMD EPYC).", "Together these used 6.3 vCPU-minutes."]}}